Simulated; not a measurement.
{"formula": "KHgTlSe", "space_group": "F-43m", "property": "effective masses", "method": {"name": "r²SCAN+rVV10 without spin–orbit coupling or phonons, as the bare bands' conductivity masses, averaged over each edge's carriers at 300 K", "program": "The DFT code and BoltzTraP2 26.3.1", "known_error": "Without spin–orbit coupling, masses in compounds of Tl, Pb, Bi, Po or At can be far off, and in our tests on two lead chalcogenides were about four times the measured ones or more."}, "notes": ["The distance to the next band is the least at one k-point, among the states within 0.1 eV of the edge.", "Spin–orbit coupling on its heavy atoms can change the masses markedly.", "The remaining notes are on the crystal's structure and ground state.", "The gap in r²SCAN+rVV10 is typically 20 to 30% too narrow, by our tests.", "With spin–orbit coupling a gap in r²SCAN+rVV10 is usually too narrow, so it needn't be nearer the real one than the gap without."], "structure": {"cell": {"a": 7.734}, "sites": [["K", "4a", 0, 0, 0], ["Hg", "4c", 0.25, 0.25, 0.25], ["Tl", "4b", 0.5, 0.5, 0.5], ["Se", "4d", 0.75, 0.75, 0.75]], "relaxed_in": "r²SCAN+rVV10", "starting_structure": "a calculated one from the Alexandria database"}, "values": {"electron_mass_mₑ": 0.38, "electron_density_of_states_mass_mₑ": 2.3, "effective_density_of_conduction_states_at_300_K_per_cm3": 8.9e+19, "conduction_bottom_at": "W", "distance_to_the_next_conduction_band_eV": 1.26, "hole_mass_mₑ": 1.3, "hole_density_of_states_mass_mₑ": 4.6, "effective_density_of_valence_states_at_300_K_per_cm3": 2.4e+20, "valence_top_at": "W", "distance_to_the_next_valence_band_eV": 0.74}, "ground_state": {"method": "r²SCAN+rVV10", "program": "dft", "energy_above_hull_meV_per_atom": 60, "magnetic_order": "none"}, "run_times": {"this_property": ["r²SCAN+rVV10 single point with band energies, 6 runs (4 atoms, 5×5×5 k-mesh): from 7 s (bands at 22 k-points) to 24 s (bands at 320 k-points) on 4 vCPUs (Intel Xeon), summing to 81 s.", "BoltzTraP2, band interpolation and Boltzmann transport (4 atoms, 2 bands, 622 irreducible k-points): 18 s on 4 vCPUs (AMD EPYC).", "Together these used 6.6 vCPU-minutes."]}}